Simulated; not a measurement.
{"formula": "LiLa2ReO6", "space_group": "P2_1/c", "property": "orbital make-up of the electronic states", "method": {"name": "r²SCAN, with Löwdin's projections of the states", "program": "our DFT code", "known_error": "In our tests on 61 crystals, our DFT code and VASP agreed within 0.05 eV on a centre and 1 point on a share nine times in ten, but another choice of orbitals often changes a share by 10 to 60% of itself, and typically moves a centre by 0.1 eV, or by 0.3 for an early metal's d and 0.7 for a metal's p."}, "notes": ["Our DFT code projects the states on free atoms' orbitals, made orthogonal by Löwdin's method, and our own script averages over energy, so counts and shares are approximate.", "A shell's centre is the mean energy of the middle 80% of its filled states, over all its element's atoms, and its marks are the means around their 10% and 90% points. Its count includes its share of the bonds, so a formally empty shell has one too.", "What a shell has below the lowest energy that is counted, as in the 2s bands of N, O and F, is left out, so its count can be short.", "Energies are from the valence-band top, and states are counted down to −12 eV. A shell may have gaps between its marks, so its centre is a mean and needn't be a level. Weight in a distant band can pull a mark far out, and the centre too.", "The shares of the highest filled and the lowest empty state are means over any states that are degenerate with them. Those within 0.3 eV can differ, since a flatter band nearby can outweigh that state.", "The rest of the states lies in shells that aren't named, such as most elements' outer s, or in no orbital, as between the atoms. Most metals' empty p shells aren't projected on, so their neighbours' counts and shares take in part of that weight.", "The d shell of La is wide enough to take in part of the neighbours' states, so its weight in the filled states can be too high.", "The f shell of La is empty in the free atom, so its count is mixed in from other states, and its weight in the filled states depends much on the projection.", "These states are calculated without spin–orbit coupling, which would split Re 5d.", "The remaining notes are on the crystal's structure and ground state.", "The magnetic orders were compared without spin–orbit coupling, which is strong on Re, and can change which is lowest.", "r²SCAN can choose the wrong magnetic order, or give one to a crystal that really has none."], "caution": "The crystal's structure or ground state is in some doubt; see the notes after the results.", "values": {"filled_shells": {"La 5d": {"electrons_per_atom": 1.1, "centre_eV": -4.81, "lower_mark_eV": -6.6, "upper_mark_eV": -2.7}, "La 4f": {"electrons_per_atom": 0.2, "centre_eV": -3.74, "lower_mark_eV": -5.9, "upper_mark_eV": -1.5}, "Re 5d": {"electrons_per_atom": 4.3, "centre_eV": -4.87, "lower_mark_eV": -6.9, "upper_mark_eV": -0.1}, "O 2p": {"electrons_per_atom": 4.8, "centre_eV": -4.29, "lower_mark_eV": -6.5, "upper_mark_eV": -2.8}}, "shares_within_0.3_eV_of_the_valence_band_top_percent": {"Re 5d": 55, "O 2p": 35, "La 5d": 5, "La 4f": 2, "the rest": 3}, "shares_within_0.3_eV_of_the_conduction_band_bottom_percent": {"Re 5d": 59, "O 2p": 31, "La 5d": 5, "La 4f": 2, "the rest": 3}, "shares_of_the_highest_filled_state_percent": {"Re 5d": 54, "O 2p": 38, "La 5d": 4, "La 4f": 1, "the rest": 2}, "shares_of_the_lowest_empty_state_percent": {"Re 5d": 60, "O 2p": 29, "La 5d": 7, "La 4f": 2, "the rest": 3}}, "structure": {"cell": {"a": 5.603, "b": 5.715, "c": 9.555, "beta": 125.19}, "sites": [["Li", "2a", 0, 0, 0], ["La", "4e", 0.2337, 0.0508, 0.747], ["Re", "2d", 0.5, 0, 0.5], ["O", "4e", 0.1653, 0.1995, 0.4541], ["O", "4e", 0.2637, 0.7224, 0.4551], ["O", "4e", 0.3449, 0.0192, 0.259]], "relaxed_in": "r²SCAN", "starting_structure": "a calculated one from the Materials Project"}, "ground_state": {"method": "r²SCAN", "program": "our DFT code", "energy_above_hull_meV_per_atom": 35, "magnetic_order": "antiferromagnetic"}, "notes_on_the_results": {"notes": ["The remaining notes are on the crystal's structure and ground state.", "Without a U, the gap in r²SCAN of a compound with moments on an open d shell can be several times too narrow."]}, "run_times": {"this_property": ["Our DFT code, r²SCAN single point with density of states (40 atoms, 4×4×4 k-mesh, 7×7×7 k-mesh for the density of states, spin-polarised): 3.2 min on 16 vCPUs (AMD EPYC)."]}}